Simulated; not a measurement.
{"formula": "RbBi2", "space_group": "Fd-3m", "property": "plasma frequency and Fermi velocity", "method": {"name": "r²SCAN+rVV10", "program": "The DFT code and BoltzTraP2 26.3.1", "known_error": "In our tests on 28 metals, its plasma frequencies missed the measured ones by 13% in the median and were mostly too high, most of all in the magnets Fe and FeSn, at 1.7 and 2.6 times the measured."}, "notes": ["BoltzTraP2 interpolated the bands from 220 irreducible k-points. The sums over the Fermi surface are at 300 K, without spin–orbit coupling. The plasma frequency is Drude's, unscreened. All electrons are taken to have one mean free path λ, which isn't calculated. Correlations that make electrons heavier are left out."], "structure": {"origin_choice": 2, "cell": {"a": 9.554}, "sites": [["Rb", "8a", 0.125, 0.125, 0.125], ["Bi", "16d", 0.5, 0.5, 0.5]], "relaxed_in": "r²SCAN+rVV10", "starting_structure": "a calculated one from the Materials Project"}, "values": {"plasma_frequency_eV": 6.54, "rms_fermi_velocity_1e5_m_per_s": 12.1, "resistivity_times_mean_free_path_1e-16_ohm_m2": 14.4}, "ground_state": {"method": "r²SCAN+rVV10", "program": "dft", "energy_above_hull_meV_per_atom": 0, "magnetic_order": "none"}, "notes_on_the_results": {"notes": ["On their own k-mesh, these sums have 0.41 states per eV and atom at the Fermi level."]}, "run_times": {"this_property": ["r²SCAN+rVV10 single point with band energies, 5 runs (6 atoms): from 7 s (432 k-points, bands at 20 k-points) to 13 s (6×6×6 k-mesh, bands at 104 k-points) on 4 vCPUs (AMD EPYC), summing to 51 s.", "r²SCAN+rVV10 single point with band energies, 6 runs (6 atoms): from 7 s (432 k-points, bands at 104 k-points) to 13 s (432 k-points, bands at 320 k-points) on 16 vCPUs (AMD EPYC), summing to 66 s.", "BoltzTraP2, band interpolation and Boltzmann transport, 4 runs (6 atoms, 4 bands): from 11 s (104 irreducible k-points) to 14 s (220 irreducible k-points) on 4 vCPUs (AMD EPYC), summing to 50 s.", "Together these used 24 vCPU-minutes."]}}